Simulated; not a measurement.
{"formula": "Cs2NaRhI6", "space_group": "Fm-3m", "property": "refractive index and optical absorption", "method": {"name": "r²SCAN+rVV10 by independent particles, moved to HSE06's gap, without excitons, local fields, phonons or spin–orbit coupling", "program": "dft", "known_error": "In our tests on 54 crystals with direct gaps over 1.2 eV, it missed the refractive index measured below the gap by 3% on average, while Abbe numbers were about a quarter too high, and absorption near the edge was often only half the measured."}, "notes": ["If p, d or f levels of I form a band edge, spin–orbit coupling mixes them, which can brighten a weak or forbidden transition, though not one that parity forbids.", "The onsets share the error of HSE06's gap. In our tests on 13 compounds of Ru, Rh or Os without moments, to which it gave under 2.3 eV, HSE06's gap was always wider than the measured one, by 0.35 eV on average.", "The remaining notes are on the crystal's structure and ground state.", "With spin–orbit coupling a gap in r²SCAN+rVV10 is usually too narrow, so it needn't be nearer the real one than the gap without."], "caution": "Some of these results are doubtful; see the notes after them.", "structure": {"cell": {"a": 11.565}, "sites": [["Cs", "8c", 0.25, 0.25, 0.25], ["Na", "4a", 0, 0, 0], ["Rh", "4b", 0.5, 0.5, 0.5], ["I", "24e", 0.2673, 0, 0]], "relaxed_in": "r²SCAN+rVV10", "starting_structure": "a calculated one from the Alexandria database"}, "values": {"refractive_index_at_long_wavelengths": 2.24, "electronic_permittivity": 5.02, "refractive_index_at_589_nm": 2.94, "abbe_number": null, "onset_of_direct_absorption_at_1_per_μm_eV": 2.06, "onset_above_band_gap_eV": 0.64, "onset_of_direct_absorption_at_10_per_μm_eV": 2.24, "direct_absorption_at_589_nm_per_μm": 4.6, "efficiency_of_an_ideal_solar_cell_0.5_μm_thick_by_direct_absorption_percent": 15.1}, "ground_state": {"method": "r²SCAN+rVV10", "program": "dft", "energy_above_hull_meV_per_atom": 50, "magnetic_order": "none"}, "notes_on_the_results": {"notes": ["Every transition is moved up by 0.59 eV, which makes the least direct gap 1.45 eV, as in HSE06. The band gap in HSE06 is 1.42 eV, and without phonons nothing is absorbed between the two.", "The transition across r²SCAN+rVV10's least direct gap, at X, is forbidden or nearly so: its Kane energy 2|p|²/m is under 0.01 eV. The first transition at that point whose mean Kane energy is 1 eV or more lies 0.65 eV higher.", "Direct absorption that is under 1 per μm, but can still matter in a thick piece, begins at the least direct gap of 1.45 eV.", "Up to 8 eV, the mean ε₂, smoothed by 0.1 eV, has peaks of 5.7 at 2.6 eV, 3.9 at 4.7 eV and 6.8 at 7.1 eV.", "Light of 589 nm lies above the direct gap, so the index there is the real part of a complex one, which we haven't tested and which can change fast with the wavelength. The index rises by 0.4202 from 656 to 486 nm, for an Abbe number of 4.6, which doesn't count, since the crystal absorbs at or near those wavelengths.", "Sunlight (AM1.5G) offers 32.1 mA/cm² above the band gap of 1.42 eV, of which a film 500 nm thick on a mirror, with no reflection at its front, absorbs 14.9. With only the radiative loss of a perfect absorber with that gap, a film's efficiency would be 15.1%.", "Spin–orbit coupling, which is left out, narrows the least direct gap by 0.05 eV, and may move the onsets by as much.", "The remaining notes are on the crystal's structure and ground state.", "In our tests on compounds of Rh, Ir, Pd, Pt or Au with oxygen or a halogen, so narrow a gap in r²SCAN+rVV10 was typically 45 to 65% narrower than HSE06's, which may itself be too wide."]}, "run_times": {"this_property": ["HSE06 single point (10 atoms, 4×4×4 k-mesh): 27 s on 16 vCPUs (Intel Xeon).", "r²SCAN+rVV10 single point with independent-particle optics (10 atoms, 5×5×5 k-mesh, 143 bands, k·p interpolation between the k-points): 80 s on 4 vCPUs (Intel Xeon).", "r²SCAN+rVV10 single point with independent-particle optics (10 atoms, 5×5×5 k-mesh, 1 k-point for the optics, 23 empty bands): 37 s on 4 vCPUs (Intel Xeon).", "Together these used 15 vCPU-minutes."]}}